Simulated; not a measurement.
{"series": "F on O in rutile GeO₂", "what_changes": "the dopant's concentration, and with it the shape of its ordered array", "about": "These values are gathered from the members' own records, and the series may have further members that aren't given here. A pair of members is compared in the methods that have both. The methods disagree on it if two put it in opposite orders, each by more than any stated margin, and it's otherwise too close to tell if one is within that margin. Signs are counted likewise. A percentage is null where the mean size is within the margin. Agreement between methods doesn't show that they're right.", "quantities": [{"quantity": "free electrons for each dopant, with holes negative", "methods_and_checks": ["Plane-wave PAW calculations in VASP 6.6.1 (our patched build) of ordered supercells with the undoped lattice, on r²SCAN's structures (with rVV10 in a layered host), with no spin–orbit coupling. Our own script unfolds their bands onto the host's."], "members": [{"member": "1.04% of the O sites (7.5×10²⁰ cm⁻³)", "r²SCAN": 1.0, "TASK": 1.0, "LAK": 1.0}, {"member": "2.08% of the O sites (1.5×10²¹ cm⁻³)", "HSE06": 1.0, "r²SCAN": 1.0, "TASK": 1.0, "LAK": 1.0}, {"member": "3.12% of the O sites (2.2×10²¹ cm⁻³)", "HSE06": 1.0, "r²SCAN": 1.0, "TASK": 1.0, "LAK": 1.0}], "agreement": {"margin": 0.15, "all methods": {"on_each_member's_sign": {"agree": 3, "disagree": 0}, "on_each_pair's_order": {"agree": 0, "disagree": 0, "too_close_to_tell": 3}}, "TASK against r²SCAN": {"on_each_member's_sign": {"agree": 3, "disagree": 0}, "on_each_pair's_order": {"agree": 0, "disagree": 0, "too_close_to_tell": 3}, "mean_difference": 0.0, "mean_absolute_difference_as_percent_of_the_mean_size": 0.0, "mean_absolute_difference_in_changes_between_members_as_percent_of_their_mean_size": null}, "LAK against r²SCAN": {"on_each_member's_sign": {"agree": 3, "disagree": 0}, "on_each_pair's_order": {"agree": 0, "disagree": 0, "too_close_to_tell": 3}, "mean_difference": 0.0, "mean_absolute_difference_as_percent_of_the_mean_size": 0.0, "mean_absolute_difference_in_changes_between_members_as_percent_of_their_mean_size": null}, "HSE06 against r²SCAN": {"on_each_member's_sign": {"agree": 2, "disagree": 0}, "on_each_pair's_order": {"agree": 0, "disagree": 0, "too_close_to_tell": 1}, "mean_difference": 0.0, "mean_absolute_difference_as_percent_of_the_mean_size": 0.0, "mean_absolute_difference_in_changes_between_members_as_percent_of_their_mean_size": null}}}, {"quantity": "the change in the gap between the host's band edges, at the undoped lattice, in eV", "methods_and_checks": ["Plane-wave PAW calculations in VASP 6.6.1 (our patched build) of ordered supercells with the undoped lattice, on r²SCAN's structures (with rVV10 in a layered host), with no spin–orbit coupling. Our own script unfolds their bands onto the host's. None of these functionals has the carriers' dynamical screening, which narrows a real doped crystal's gap, and only the hybrid has part of their exchange. The gap's narrowing by carriers missed our check: for Si in β-Ga₂O₃ and Zn in GaAs, HSE06 gave only about 12% of that inferred from measurements, and the meta-GGAs about 5%. For 11 isovalent dopants in tetrahedral hosts and In₂O₃, HSE06's change of gap, with the lattice free, always had the measured sign, and a median error of 0.02 eV, or 18% (15 to 34% in the meta-GGAs). It missed our check on the differences between one host's dopants. The array's shape matters. For 147 dopants in two shapes of cell, scaled to one concentration, r²SCAN's change of gap differed by a median of 0.012 eV (28% of it), and for one in ten by over 0.04 eV, or more than its own size. The edges are the host's own, at Γ and at Γ, and each is the mean of any states that the dopant splits, at one k-point of the cell. Its own states, a split-off one or another valley may lie further into the gap."], "members": [{"member": "1.04% of the O sites (7.5×10²⁰ cm⁻³)", "r²SCAN": -0.04, "TASK": -0.045, "LAK": -0.044}, {"member": "2.08% of the O sites (1.5×10²¹ cm⁻³)", "HSE06": -0.197, "r²SCAN": -0.061, "TASK": -0.074, "LAK": -0.067}, {"member": "3.12% of the O sites (2.2×10²¹ cm⁻³)", "HSE06": -0.269, "r²SCAN": -0.087, "TASK": -0.1, "LAK": -0.094}], "agreement": {"margin": 0.01, "all methods": {"on_each_member's_sign": {"agree": 3, "disagree": 0}, "on_each_pair's_order": {"agree": 3, "disagree": 0}}, "TASK against r²SCAN": {"on_each_member's_sign": {"agree": 3, "disagree": 0}, "on_each_pair's_order": {"agree": 3, "disagree": 0}, "mean_difference": -0.0103, "mean_absolute_difference_as_percent_of_the_mean_size": 16.5, "mean_absolute_difference_in_changes_between_members_as_percent_of_their_mean_size": 17.0}, "LAK against r²SCAN": {"on_each_member's_sign": {"agree": 3, "disagree": 0}, "on_each_pair's_order": {"agree": 3, "disagree": 0}, "mean_difference": -0.00567, "mean_absolute_difference_as_percent_of_the_mean_size": 9.0, "mean_absolute_difference_in_changes_between_members_as_percent_of_their_mean_size": 6.4}, "HSE06 against r²SCAN": {"on_each_member's_sign": {"agree": 2, "disagree": 0}, "on_each_pair's_order": {"agree": 1, "disagree": 0}, "mean_difference": -0.159, "mean_absolute_difference_as_percent_of_the_mean_size": 214.9, "mean_absolute_difference_in_changes_between_members_as_percent_of_their_mean_size": 176.9}}}, {"quantity": "the change in the gap once the lattice is free, in eV", "methods_and_checks": ["Plane-wave PAW calculations in VASP 6.6.1 (our patched build) of ordered supercells with the undoped lattice, on r²SCAN's structures (with rVV10 in a layered host), with no spin–orbit coupling. Our own script unfolds their bands onto the host's. None of these functionals has the carriers' dynamical screening, which narrows a real doped crystal's gap, and only the hybrid has part of their exchange. The gap's narrowing by carriers missed our check: for Si in β-Ga₂O₃ and Zn in GaAs, HSE06 gave only about 12% of that inferred from measurements, and the meta-GGAs about 5%. For 11 isovalent dopants in tetrahedral hosts and In₂O₃, HSE06's change of gap, with the lattice free, always had the measured sign, and a median error of 0.02 eV, or 18% (15 to 34% in the meta-GGAs). It missed our check on the differences between one host's dopants. The array's shape matters. For 147 dopants in two shapes of cell, scaled to one concentration, r²SCAN's change of gap differed by a median of 0.012 eV (28% of it), and for one in ten by over 0.04 eV, or more than its own size. The edges are the host's own, at Γ and at Γ, and each is the mean of any states that the dopant splits, at one k-point of the cell. Its own states, a split-off one or another valley may lie further into the gap. To that is added the undoped host's change of gap, in r²SCAN, under the strain that would free the doped cell."], "members": [{"member": "1.04% of the O sites (7.5×10²⁰ cm⁻³)", "r²SCAN": -0.137, "TASK": -0.142, "LAK": -0.141}, {"member": "2.08% of the O sites (1.5×10²¹ cm⁻³)", "HSE06": -0.384, "r²SCAN": -0.248, "TASK": -0.261, "LAK": -0.254}, {"member": "3.12% of the O sites (2.2×10²¹ cm⁻³)", "HSE06": -0.541, "r²SCAN": -0.359, "TASK": -0.372, "LAK": -0.366}], "agreement": {"margin": 0.01, "all methods": {"on_each_member's_sign": {"agree": 3, "disagree": 0}, "on_each_pair's_order": {"agree": 3, "disagree": 0}}, "TASK against r²SCAN": {"on_each_member's_sign": {"agree": 3, "disagree": 0}, "on_each_pair's_order": {"agree": 3, "disagree": 0}, "mean_difference": -0.0103, "mean_absolute_difference_as_percent_of_the_mean_size": 4.2, "mean_absolute_difference_in_changes_between_members_as_percent_of_their_mean_size": 3.6}, "LAK against r²SCAN": {"on_each_member's_sign": {"agree": 3, "disagree": 0}, "on_each_pair's_order": {"agree": 3, "disagree": 0}, "mean_difference": -0.00567, "mean_absolute_difference_as_percent_of_the_mean_size": 2.3, "mean_absolute_difference_in_changes_between_members_as_percent_of_their_mean_size": 1.4}, "HSE06 against r²SCAN": {"on_each_member's_sign": {"agree": 2, "disagree": 0}, "on_each_pair's_order": {"agree": 1, "disagree": 0}, "mean_difference": -0.159, "mean_absolute_difference_as_percent_of_the_mean_size": 52.4, "mean_absolute_difference_in_changes_between_members_as_percent_of_their_mean_size": 41.4}}}, {"quantity": "the Fermi level's depth into the conduction band, in eV", "methods_and_checks": ["Plane-wave PAW calculations in VASP 6.6.1 (our patched build) of ordered supercells with the undoped lattice, on r²SCAN's structures (with rVV10 in a layered host), with no spin–orbit coupling. Our own script unfolds their bands onto the host's. The rise of the absorption edge, or of the Fermi level over the valence edge, missed our check: for 10 donors in oxides and GaN, HSE06's was always above the measured one, by a median of 0.24 eV, or 82%, and the meta-GGAs' by 0.23 to 0.29 eV. It had the right order in 39 of the 41 pairs of one lab's samples that differ by over 0.05 eV. Between two shapes of cell, for 120 donors and acceptors in r²SCAN, the dopant's effect on the Fermi level differed by a median of 0.006 eV (2% of its depth), and for one in ten by over 0.04 eV (9%). Its effect on the mass differed by under 4% of the mass for nine in ten."], "members": [{"member": "1.04% of the O sites (7.5×10²⁰ cm⁻³)", "r²SCAN": 0.888, "TASK": 0.825, "LAK": 0.864}, {"member": "2.08% of the O sites (1.5×10²¹ cm⁻³)", "HSE06": 1.323, "r²SCAN": 1.261, "TASK": 1.189, "LAK": 1.236}, {"member": "3.12% of the O sites (2.2×10²¹ cm⁻³)", "HSE06": 1.622, "r²SCAN": 1.54, "TASK": 1.465, "LAK": 1.517}], "agreement": {"margin": 0.03, "all methods": {"on_each_member's_sign": {"agree": 3, "disagree": 0}, "on_each_pair's_order": {"agree": 3, "disagree": 0}}, "TASK against r²SCAN": {"on_each_member's_sign": {"agree": 3, "disagree": 0}, "on_each_pair's_order": {"agree": 3, "disagree": 0}, "mean_difference": -0.07, "mean_absolute_difference_as_percent_of_the_mean_size": 5.7, "mean_absolute_difference_in_changes_between_members_as_percent_of_their_mean_size": 1.8}, "LAK against r²SCAN": {"on_each_member's_sign": {"agree": 3, "disagree": 0}, "on_each_pair's_order": {"agree": 3, "disagree": 0}, "mean_difference": -0.024, "mean_absolute_difference_as_percent_of_the_mean_size": 2.0, "mean_absolute_difference_in_changes_between_members_as_percent_of_their_mean_size": 0.3}, "HSE06 against r²SCAN": {"on_each_member's_sign": {"agree": 2, "disagree": 0}, "on_each_pair's_order": {"agree": 1, "disagree": 0}, "mean_difference": 0.072, "mean_absolute_difference_as_percent_of_the_mean_size": 5.1, "mean_absolute_difference_in_changes_between_members_as_percent_of_their_mean_size": 7.2}}}, {"quantity": "the electrons' optical mass, in free electron masses", "methods_and_checks": ["Plane-wave PAW calculations in VASP 6.6.1 (our patched build) of ordered supercells with the undoped lattice, on r²SCAN's structures (with rVV10 in a layered host), with no spin–orbit coupling. Our own script unfolds their bands onto the host's. The masses missed our check against measured plasma energies: for 10 pairs of host and dopant, HSE06's median error was 32%, and the meta-GGAs' 19 to 34%. In HSE06, Mo in In₂O₃ got no mass, and counts as a miss. P in Ge was within 1%, Sn in In₂O₃ about 10% too light, C in GaAs 45% too heavy, and Nb in SrTiO₃ 65% too light. Two labs' masses for Al in ZnO themselves differ by a factor of 1.8. Between two shapes of cell, for 120 donors and acceptors in r²SCAN, the dopant's effect on the Fermi level differed by a median of 0.006 eV (2% of its depth), and for one in ten by over 0.04 eV (9%). Its effect on the mass differed by under 4% of the mass for nine in ten."], "members": [{"member": "1.04% of the O sites (7.5×10²⁰ cm⁻³)", "r²SCAN": 0.414, "TASK": 0.429, "LAK": 0.417}, {"member": "2.08% of the O sites (1.5×10²¹ cm⁻³)", "HSE06": 0.461, "r²SCAN": 0.498, "TASK": 0.506, "LAK": 0.497}, {"member": "3.12% of the O sites (2.2×10²¹ cm⁻³)", "HSE06": 0.514, "r²SCAN": 0.56, "TASK": 0.564, "LAK": 0.555}], "agreement": {"margin": 0.04, "all methods": {"on_each_member's_sign": {"agree": 3, "disagree": 0}, "on_each_pair's_order": {"agree": 3, "disagree": 0}}, "TASK against r²SCAN": {"on_each_member's_sign": {"agree": 3, "disagree": 0}, "on_each_pair's_order": {"agree": 3, "disagree": 0}, "mean_difference": 0.009, "mean_absolute_difference_as_percent_of_the_mean_size": 1.8, "mean_absolute_difference_in_changes_between_members_as_percent_of_their_mean_size": 7.5}, "LAK against r²SCAN": {"on_each_member's_sign": {"agree": 3, "disagree": 0}, "on_each_pair's_order": {"agree": 3, "disagree": 0}, "mean_difference": -0.001, "mean_absolute_difference_as_percent_of_the_mean_size": 0.6, "mean_absolute_difference_in_changes_between_members_as_percent_of_their_mean_size": 5.5}, "HSE06 against r²SCAN": {"on_each_member's_sign": {"agree": 2, "disagree": 0}, "on_each_pair's_order": {"agree": 1, "disagree": 0}, "mean_difference": -0.0415, "mean_absolute_difference_as_percent_of_the_mean_size": 7.8, "mean_absolute_difference_in_changes_between_members_as_percent_of_their_mean_size": 14.5}}}, {"quantity": "the electrons' optical mass over that of the undoped host's rigid bands with as many, less one, in %", "methods_and_checks": ["Plane-wave PAW calculations in VASP 6.6.1 (our patched build) of ordered supercells with the undoped lattice, on r²SCAN's structures (with rVV10 in a layered host), with no spin–orbit coupling. Our own script unfolds their bands onto the host's. Between two shapes of cell, for 120 donors and acceptors in r²SCAN, the dopant's effect on the Fermi level differed by a median of 0.006 eV (2% of its depth), and for one in ten by over 0.04 eV (9%). Its effect on the mass differed by under 4% of the mass for nine in ten."], "members": [{"member": "1.04% of the O sites (7.5×10²⁰ cm⁻³)", "r²SCAN": 0.0, "TASK": 0.0, "LAK": 1.0}, {"member": "2.08% of the O sites (1.5×10²¹ cm⁻³)", "HSE06": -2.0, "r²SCAN": 1.0, "TASK": 1.0, "LAK": 2.0}, {"member": "3.12% of the O sites (2.2×10²¹ cm⁻³)", "HSE06": -3.0, "r²SCAN": 1.0, "TASK": 1.0, "LAK": 1.0}], "agreement": {"margin": 8.0, "all methods": {"on_each_member's_sign": {"agree": 0, "disagree": 0, "too_close_to_tell": 3}, "on_each_pair's_order": {"agree": 0, "disagree": 0, "too_close_to_tell": 3}}, "TASK against r²SCAN": {"on_each_member's_sign": {"agree": 0, "disagree": 0, "too_close_to_tell": 3}, "on_each_pair's_order": {"agree": 0, "disagree": 0, "too_close_to_tell": 3}, "mean_difference": 0.0, "mean_absolute_difference_as_percent_of_the_mean_size": null, "mean_absolute_difference_in_changes_between_members_as_percent_of_their_mean_size": null}, "LAK against r²SCAN": {"on_each_member's_sign": {"agree": 0, "disagree": 0, "too_close_to_tell": 3}, "on_each_pair's_order": {"agree": 0, "disagree": 0, "too_close_to_tell": 3}, "mean_difference": 0.667, "mean_absolute_difference_as_percent_of_the_mean_size": null, "mean_absolute_difference_in_changes_between_members_as_percent_of_their_mean_size": null}, "HSE06 against r²SCAN": {"on_each_member's_sign": {"agree": 0, "disagree": 0, "too_close_to_tell": 2}, "on_each_pair's_order": {"agree": 0, "disagree": 0, "too_close_to_tell": 1}, "mean_difference": -3.5, "mean_absolute_difference_as_percent_of_the_mean_size": null, "mean_absolute_difference_in_changes_between_members_as_percent_of_their_mean_size": null}}}, {"quantity": "the rise of the vertical absorption edge with electrons, at the undoped lattice, in eV", "methods_and_checks": ["Plane-wave PAW calculations in VASP 6.6.1 (our patched build) of ordered supercells with the undoped lattice, on r²SCAN's structures (with rVV10 in a layered host), with no spin–orbit coupling. Our own script unfolds their bands onto the host's. None of these functionals has the carriers' dynamical screening, which narrows a real doped crystal's gap, and only the hybrid has part of their exchange. The rise of the absorption edge, or of the Fermi level over the valence edge, missed our check: for 10 donors in oxides and GaN, HSE06's was always above the measured one, by a median of 0.24 eV, or 82%, and the meta-GGAs' by 0.23 to 0.29 eV. It had the right order in 39 of the 41 pairs of one lab's samples that differ by over 0.05 eV."], "members": [{"member": "1.04% of the O sites (7.5×10²⁰ cm⁻³)", "r²SCAN": 0.994, "TASK": 0.932, "LAK": 0.968}, {"member": "2.08% of the O sites (1.5×10²¹ cm⁻³)", "HSE06": 1.363, "r²SCAN": 1.433, "TASK": 1.357, "LAK": 1.405}, {"member": "3.12% of the O sites (2.2×10²¹ cm⁻³)", "HSE06": 1.652, "r²SCAN": 1.751, "TASK": 1.673, "LAK": 1.723}], "agreement": {"margin": 0.03, "all methods": {"on_each_member's_sign": {"agree": 3, "disagree": 0}, "on_each_pair's_order": {"agree": 3, "disagree": 0}}, "TASK against r²SCAN": {"on_each_member's_sign": {"agree": 3, "disagree": 0}, "on_each_pair's_order": {"agree": 3, "disagree": 0}, "mean_difference": -0.072, "mean_absolute_difference_as_percent_of_the_mean_size": 5.2, "mean_absolute_difference_in_changes_between_members_as_percent_of_their_mean_size": 2.1}, "LAK against r²SCAN": {"on_each_member's_sign": {"agree": 3, "disagree": 0}, "on_each_pair's_order": {"agree": 3, "disagree": 0}, "mean_difference": -0.0273, "mean_absolute_difference_as_percent_of_the_mean_size": 2.0, "mean_absolute_difference_in_changes_between_members_as_percent_of_their_mean_size": 0.3}, "HSE06 against r²SCAN": {"on_each_member's_sign": {"agree": 2, "disagree": 0}, "on_each_pair's_order": {"agree": 1, "disagree": 0}, "mean_difference": -0.0845, "mean_absolute_difference_as_percent_of_the_mean_size": 5.3, "mean_absolute_difference_in_changes_between_members_as_percent_of_their_mean_size": 9.1}}}, {"quantity": "the lattice's mean linear strain over the dopants' density, in Å³", "methods_and_checks": ["r²SCAN in VASP 6.6.1 (our patched build): the stress of an ordered supercell, relaxed at the undoped lattice, over the host's stiffness. Against measured lattices, for 17 dopants in Si, Ge, diamond, GaAs, GaSb and two oxides, the median error in the strain over the dopants' density was 0.25 Å³, or 9%, with every sign right, which passed our check. In those oxides, Nb's in SrTiO₃ was 1% too large, and Sn's in In₂O₃ 37% too small. It has no layered host."], "members": [{"member": "1.04% of the O sites (7.5×10²⁰ cm⁻³)", "r²SCAN": 3.02}, {"member": "2.08% of the O sites (1.5×10²¹ cm⁻³)", "r²SCAN": 2.96}, {"member": "3.12% of the O sites (2.2×10²¹ cm⁻³)", "r²SCAN": 2.87}]}]}